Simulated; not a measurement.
{"material": "amorphous SiO₂/largely crystalline HfO₂ with an oxide layer of 50% Mo and 50% Zr", "family": "dipole layers between amorphous silica and largely crystalline hafnia", "design": {"dopant": "Zr", "codopant": "Mo", "share": 50}, "added_cations_1e14_per_cm2": {"Mo": 3.63, "Zr": 3.63}, "method": "Learned potentials made this structure. NEP89 quenched the two films, and PET-MAD relaxed them, and then, with every mass set to 25 u, melted the middle of the stack at 5000 K, held it at 3200 K for 4.5 ps, cooled it to 1400 K in 9 ps and then to 100 K, and relaxed it. r²SCAN at 500 eV (PAW, Γ point, dipole correction) then relaxed it for up to 12 steps, towards 0.12 eV/Å. Atoms tagged 0 stayed where the potentials put them, and those tagged 2 moved as one body. The undoped stacks' and crystalline oxides' values were calculated beforehand in the DFT code, with the same PAW files. A threshold shift is the vacuum step of a blank, which is the same stack with a layer of HfO₂, less this stack's.", "check_against_measurements": "This method missed its check: for six elements, differences between mean shifts were 0.32 V off, where 0.25 was allowed and predicting no change gives 0.44. That supports a large change's direction, and not its size. The other quantities are unchecked. No measured shift was compared for Mo. No measured shift was compared for Zr.", "limits": "There is no silicon channel, gate metal or fixed charge, and the layer was put at the interface by hand. The potentials have no explicit long-range electrostatics. PET-MAD's energies favour large dipoles more than r²SCAN's do, so it probably exaggerates differences between layers. The slab's free faces can set its gap. The melt's height is fixed by an assumed volume for each oxide, which the added thickness mostly repeats.", "note": "This is one small glass. Its step scatters from glass to glass by 0.6 to 1.2 V, depending on the layer, so only the mean of many is a prediction. A state's shares are as the DFT code divides it among the atoms, and another division would give other shares.", "zero_of_the_shifts": "The blank only adds HfO₂ to HfO₂, which should shift nothing, yet its vacuum step lies 0.26 ± 0.05 V from that of the stack with no layer, for an unknown cause. So the zero of these shifts is unsure by about that much, and those from the blank were mostly more negative than the measured ones. This layer's mean shift is negative from the blank and positive from the stack with no layer, so the calculation doesn't show which way it moves a threshold.", "threshold_shift_of_all_cells_V": {"mean": -0.153, "standard_error": 0.071, "cells": 123, "mean_from_the_stack_with_no_layer": 0.115}, "r2SCAN": {"vacuum_step_hafnia_less_silica_eV": -1.561, "slab_gap_eV": 2.422, "highest_filled_state_shares": {"O": 0.95, "Si": 0.0, "Hf": 0.05, "Mo": 0.0, "Zr": 0.0}, "lowest_empty_state_shares": {"O": 0.36, "Si": 0.02, "Hf": 0.0, "Mo": 0.59, "Zr": 0.03}, "threshold_shift_V": -0.114, "largest_force_left_eV_per_angstrom": 0.101, "dopants": {"Mo": {"effective_coordination_number": 3.97, "oxygen_bond_angstrom": 1.777, "share_of_its_oxygens_on_Si": 0.24, "share_of_its_oxygens_on_Hf": 0.29}, "Zr": {"effective_coordination_number": 5.15, "oxygen_bond_angstrom": 2.079, "share_of_its_oxygens_on_Si": 0.32, "share_of_its_oxygens_on_Hf": 0.32}}, "Si_O_Si_bridges": 43, "oxygens_on_one_Si": 10, "O_O_bonds": 0}, "structure_from_the_learned_potentials": {"cell_angstrom": [10.5, 10.5, 30.0], "elements": "O O O Si O O O Si Si Si O O O O Si O O O O O O O O O O Si Si O O O Si Si O Si O O Si O O O Si Si Si O Si O O Si O O O O O O O O Si O Si O O Si Si O Si O Si Si O Si O O O Hf O O Hf O O Hf O O O Hf O O Hf Hf Hf O O Hf Hf O O O Hf Hf O O O O O O O Hf O Hf Hf Hf O O O O O O O Hf O O Hf O O Hf O Hf O O O Hf Hf O Hf O O O O O O O O Hf Hf O O Mo Zr O O Zr O Mo O O Mo O O Mo Zr O O O Zr O O O O O O O O O", "tags": "1001110110101101100000101001101011100010000010100111001000101100001101112212211111121222211122112122221221111212122211112211211111112121122221211111111111111111111111111111", "positions_angstrom": [[4.85, 0.769, 19.12], [8.244, 7.063, 5.152], [1.873, 1.411, 6.971], [2.102, 2.629, 11.392], [1.758, 3.244, 12.835], [2.418, 6.437, 10.188], [1.326, 9.439, 7.24], [6.574, 4.595, 10.816], [9.956, 2.715, 9.595], [7.905, 9.722, 8.447], [6.892, 0.706, 14.941], [9.821, 8.393, 6.43], [8.145, 6.768, 13.309], [2.593, 1.051, 11.563], [4.308, 3.884, 6.36], [2.937, 8.761, 11.702], [5.66, 3.504, 10.047], [9.495, 9.501, 8.777], [7.973, 9.884, 5.236], [5.726, 4.216, 5.637], [7.394, 2.097, 5.504], [3.8, 10.243, 7.465], [6.808, 4.562, 15.088], [7.485, 3.846, 7.553], [7.32, 5.478, 9.623], [7.238, 3.66, 5.94], [0.405, 1.994, 6.72], [0.806, 2.635, 10.436], [7.548, 3.647, 11.723], [1.698, 5.361, 7.707], [5.617, 0.563, 15.926], [2.68, 9.256, 8.088], [3.177, 3.588, 10.584], [3.104, 10.166, 10.895], [8.847, 1.834, 10.394], [7.784, 0.582, 7.566], [1.443, 4.853, 6.176], [3.001, 4.612, 5.666], [4.398, 4.611, 14.221], [8.394, 4.509, 5.162], [8.338, 4.94, 8.411], [3.43, 1.327, 7.36], [1.965, 6.646, 8.646], [0.536, 7.417, 8.703], [6.181, 10.094, 11.062], [4.382, 4.26, 7.964], [9.476, 4.238, 9.35], [0.031, 8.687, 7.832], [7.431, 8.528, 7.408], [2.29, 9.844, 9.54], [8.865, 5.948, 16.542], [5.664, 9.808, 17.002], [0.649, 3.451, 6.083], [0.347, 5.81, 5.373], [7.063, 9.684, 9.785], [4.195, 2.248, 6.273], [9.213, 5.822, 5.688], [9.158, 5.789, 7.315], [4.75, 5.794, 13.18], [9.852, 1.128, 5.84], [5.052, 6.107, 16.859], [7.915, 2.064, 11.697], [8.248, 0.815, 6.012], [3.086, 7.684, 8.027], [8.273, 8.459, 5.993], [10.147, 2.132, 8.116], [2.378, 7.225, 11.605], [4.224, 3.366, 9.352], [3.798, 1.894, 8.832], [8.339, 0.514, 14.209], [4.672, 10.283, 10.582], [6.666, 1.031, 11.624], [9.275, 1.099, 22.573], [5.351, 9.936, 23.273], [1.61, 8.025, 18.401], [4.077, 2.793, 24.471], [5.55, 6.256, 22.961], [6.956, 7.676, 18.853], [9.553, 8.077, 22.101], [2.575, 4.568, 20.86], [9.733, 3.969, 14.601], [7.227, 7.009, 21.933], [2.829, 3.701, 16.42], [2.971, 7.818, 24.217], [9.547, 7.548, 18.602], [1.183, 4.469, 22.778], [5.444, 2.723, 22.931], [7.905, 1.056, 24.109], [0.513, 6.465, 22.761], [4.431, 10.385, 14.957], [8.181, 3.181, 16.95], [8.806, 0.792, 19.934], [2.731, 4.472, 24.08], [3.532, 9.773, 24.666], [9.118, 3.791, 22.245], [7.721, 2.541, 20.312], [0.112, 2.667, 23.038], [3.407, 1.271, 20.556], [6.15, 8.204, 23.762], [6.999, 6.044, 24.458], [3.937, 4.376, 22.435], [6.465, 4.442, 22.554], [2.3, 1.54, 14.807], [8.865, 9.577, 24.071], [1.276, 8.414, 23.308], [1.269, 10.094, 18.843], [0.741, 4.242, 19.932], [1.504, 3.35, 18.242], [9.169, 4.155, 20.238], [8.126, 7.678, 23.632], [3.177, 4.087, 19.074], [9.273, 2.726, 24.59], [0.979, 7.235, 12.395], [1.6, 2.802, 24.643], [1.701, 6.227, 24.522], [1.255, 0.81, 23.102], [0.806, 5.368, 17.597], [8.422, 7.343, 20.352], [2.621, 9.785, 20.376], [4.781, 6.169, 20.605], [10.362, 9.906, 22.509], [4.004, 7.846, 22.559], [7.891, 9.53, 20.322], [6.093, 2.376, 19.09], [6.288, 0.113, 24.848], [5.787, 6.033, 18.881], [0.06, 10.329, 20.583], [5.207, 9.306, 20.972], [5.006, 2.604, 20.803], [3.618, 7.97, 20.513], [9.418, 1.581, 17.057], [7.408, 0.832, 18.411], [8.037, 4.37, 23.956], [1.534, 5.501, 14.84], [6.568, 0.995, 22.544], [2.096, 6.574, 21.226], [2.066, 1.449, 18.902], [6.798, 2.808, 24.439], [9.429, 6.102, 23.968], [3.954, 0.997, 22.595], [4.156, 6.084, 24.48], [6.1, 9.55, 19.143], [2.83, 1.192, 24.241], [2.154, 2.588, 21.398], [3.314, 6.422, 12.69], [7.166, 8.091, 13.642], [4.97, 7.951, 16.142], [5.753, 4.091, 18.123], [4.516, 8.035, 18.65], [1.551, 7.331, 14.315], [5.427, 7.051, 14.018], [2.533, 10.372, 15.175], [8.38, 9.524, 13.538], [9.792, 5.962, 21.021], [0.339, 7.052, 17.54], [0.504, 2.64, 16.55], [9.866, 2.469, 18.996], [8.437, 4.49, 15.717], [4.768, 4.059, 16.171], [1.451, 9.572, 14.071], [9.451, 0.635, 15.339], [3.155, 8.106, 15.391], [1.384, 3.563, 14.787], [0.268, 7.776, 15.91], [6.956, 8.258, 15.413], [9.898, 10.499, 18.204], [5.288, 2.025, 16.522], [7.685, 5.405, 19.615], [6.254, 8.886, 12.162], [5.679, 5.48, 11.862], [1.963, 10.212, 16.835], [8.626, 1.658, 13.098]]}, "structure_after_r2SCAN": {"cell_angstrom": [10.5, 10.5, 30.0], "elements": "O O O Si O O O Si Si Si O O O O Si O O O O O O O O O O Si Si O O O Si Si O Si O O Si O O O Si Si Si O Si O O Si O O O O O O O O Si O Si O O Si Si O Si O Si Si O Si O O O Hf O O Hf O O Hf O O O Hf O O Hf Hf Hf O O Hf Hf O O O Hf Hf O O O O O O O Hf O Hf Hf Hf O O O O O O O Hf O O Hf O O Hf O Hf O O O Hf Hf O Hf O O O O O O O O Hf Hf O O Mo Zr O O Zr O Mo O O Mo O O Mo Zr O O O Zr O O O O O O O O O", "tags": "1001110110101101100000101001101011100010000010100111001000101100001101112212211111121222211122112122221221111212122211112211211111112121122221211111111111111111111111111111", "positions_angstrom": [[5.38, 0.879, 18.985], [8.244, 7.063, 5.152], [1.873, 1.411, 6.971], [2.14, 2.665, 11.35], [1.907, 3.326, 12.785], [2.452, 6.43, 10.178], [1.326, 9.439, 7.24], [6.627, 4.611, 10.783], [9.976, 2.74, 9.578], [7.905, 9.722, 8.447], [7.307, 0.759, 14.855], [9.821, 8.393, 6.43], [8.363, 6.853, 13.039], [2.611, 1.087, 11.53], [4.308, 3.884, 6.36], [3.054, 8.776, 11.626], [5.691, 3.511, 10.044], [9.495, 9.501, 8.777], [7.973, 9.884, 5.236], [5.726, 4.216, 5.637], [7.394, 2.097, 5.504], [3.8, 10.243, 7.465], [7.174, 4.662, 15.014], [7.485, 3.846, 7.553], [7.335, 5.508, 9.591], [7.238, 3.66, 5.94], [0.405, 1.994, 6.72], [0.805, 2.666, 10.451], [7.604, 3.684, 11.7], [1.698, 5.361, 7.707], [6.016, 0.646, 15.8], [2.68, 9.256, 8.088], [3.189, 3.624, 10.525], [3.154, 10.212, 10.87], [8.841, 1.853, 10.317], [7.784, 0.582, 7.566], [1.443, 4.853, 6.176], [3.001, 4.612, 5.666], [4.676, 4.694, 14.167], [8.394, 4.509, 5.162], [8.338, 4.94, 8.411], [3.43, 1.327, 7.36], [1.965, 6.646, 8.646], [0.536, 7.417, 8.703], [6.237, 10.174, 11.081], [4.382, 4.26, 7.964], [9.493, 4.259, 9.338], [0.031, 8.687, 7.832], [7.431, 8.528, 7.408], [2.32, 9.878, 9.53], [9.253, 5.966, 16.532], [6.103, 9.912, 16.886], [0.649, 3.451, 6.083], [0.347, 5.81, 5.373], [7.07, 9.728, 9.784], [4.195, 2.248, 6.273], [9.213, 5.822, 5.688], [9.158, 5.789, 7.315], [4.965, 5.909, 13.147], [9.852, 1.128, 5.84], [5.453, 6.19, 16.784], [8.002, 2.112, 11.666], [8.248, 0.815, 6.012], [3.086, 7.684, 8.027], [8.273, 8.459, 5.993], [10.147, 2.132, 8.116], [2.501, 7.242, 11.575], [4.257, 3.364, 9.338], [3.798, 1.894, 8.832], [8.719, 0.571, 14.08], [4.727, 10.39, 10.614], [6.75, 1.086, 11.675], [9.841, 1.188, 22.444], [5.918, 10.024, 23.145], [2.158, 8.093, 18.26], [4.644, 2.882, 24.343], [6.117, 6.345, 22.832], [7.477, 7.783, 18.739], [10.107, 8.171, 21.968], [3.129, 4.637, 20.738], [10.111, 4.091, 14.528], [7.774, 7.094, 21.811], [3.251, 3.79, 16.359], [3.537, 7.907, 24.089], [10.067, 7.701, 18.51], [1.749, 4.558, 22.65], [6.011, 2.811, 22.802], [8.471, 1.145, 23.98], [1.08, 6.554, 22.632], [4.845, 10.458, 14.834], [8.591, 3.176, 16.816], [9.34, 0.879, 19.83], [3.297, 4.56, 23.952], [4.098, 9.862, 24.538], [9.682, 3.878, 22.119], [8.259, 2.641, 20.195], [0.679, 2.756, 22.909], [3.95, 1.341, 20.434], [6.716, 8.293, 23.634], [7.566, 6.132, 24.33], [4.503, 4.465, 22.307], [7.032, 4.53, 22.425], [2.737, 1.659, 14.686], [9.431, 9.666, 23.943], [1.843, 8.502, 23.18], [1.789, 10.166, 18.737], [1.28, 4.287, 19.862], [1.988, 3.399, 18.145], [9.699, 4.259, 20.109], [8.692, 7.766, 23.504], [3.695, 4.103, 18.957], [9.84, 2.814, 24.462], [1.149, 7.263, 12.434], [2.166, 2.89, 24.514], [2.268, 6.316, 24.393], [1.821, 0.899, 22.974], [1.233, 5.429, 17.544], [8.946, 7.444, 20.239], [3.146, 9.858, 20.259], [5.318, 6.259, 20.442], [10.928, 9.995, 22.381], [4.571, 7.935, 22.431], [8.41, 9.638, 20.22], [6.632, 2.48, 18.986], [6.855, 0.202, 24.72], [6.329, 6.125, 18.735], [0.593, 10.413, 20.459], [5.729, 9.41, 20.83], [5.55, 2.693, 20.683], [4.166, 8.056, 20.388], [9.873, 1.609, 16.923], [7.931, 0.911, 18.306], [8.603, 4.458, 23.828], [1.914, 5.62, 14.843], [7.134, 1.083, 22.416], [2.646, 6.661, 21.095], [2.563, 1.514, 18.819], [7.365, 2.897, 24.31], [9.996, 6.191, 23.84], [4.521, 1.085, 22.466], [4.722, 6.173, 24.351], [6.631, 9.658, 19.007], [3.396, 1.281, 24.113], [2.722, 2.661, 21.305], [3.51, 6.516, 12.661], [7.454, 8.177, 13.519], [5.347, 8.046, 16.089], [6.27, 4.176, 18.003], [5.028, 8.152, 18.5], [1.905, 7.439, 14.28], [5.683, 7.14, 13.958], [2.948, 10.484, 15.052], [8.691, 9.591, 13.379], [10.324, 6.056, 20.888], [0.841, 7.134, 17.471], [0.945, 2.702, 16.439], [10.367, 2.57, 18.846], [8.808, 4.548, 15.649], [5.186, 4.152, 16.097], [1.838, 9.682, 13.979], [9.872, 0.696, 15.173], [3.525, 8.233, 15.348], [1.777, 3.674, 14.74], [0.635, 7.863, 15.858], [7.321, 8.258, 15.301], [10.418, 10.589, 18.102], [5.681, 2.114, 16.364], [8.218, 5.509, 19.478], [6.369, 8.986, 12.179], [5.792, 5.57, 11.786], [2.382, 10.355, 16.716], [8.881, 1.74, 12.976]]}, "run_times": ["melt and quench of 2 cells with the learned potential PET-MAD, 64 runs (172 atoms): 2,144 to 6,633 s each on 4 vCPUs (AMD EPYC, Intel Xeon).", "r²SCAN relaxation, 127 runs (172 atoms): 118 to 975 s each on 16 vCPUs (AMD EPYC, Intel Xeon).", "HSE06 single point, 4 runs (172 atoms): 532 to 841 s each on 16 vCPUs (AMD EPYC)."]}